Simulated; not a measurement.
{"formula": "Ca2Al2O5", "space_group": "Ima2", "property": "Bader charges", "method": {"name": "r²SCAN, with Bader's analysis of the density", "program": "our DFT code", "known_error": "In our tests on over 100 crystals, our DFT code's and VASP's mean charges of an element differed by 0.01 e in the median, and by about 0.3 e at most, in perchlorates, where our DFT code's match a calculation with all the electrons."}, "notes": ["A Bader charge is not an oxidation state: in a salt it's usually smaller, and in an alloy it also counts how the atoms share the space.", "Our own script averages the atoms' charges, and gives any maximum of the density on a bond between two like atoms of a non-metal or metalloid to those atoms.", "The remaining notes are on the crystal's structure and ground state.", "The measured crystal that matches it was made under high pressure, and may be only metastable at normal pressure.", "The gap in r²SCAN is typically 20 to 30% too narrow, by our tests."], "structure": {"cell": {"a": 14.376, "b": 5.403, "c": 5.227}, "sites": [["Ca", "8c", 0.1073, 0.0245, 0], ["Al", "4a", 0, 0, 0.4937], ["Al", "4b", 0.25, 0.5745, 0.043], ["O", "4b", 0.25, 0.6364, 0.3795], ["O", "8c", 0.0103, 0.7477, 0.2448], ["O", "8c", 0.1412, 0.0561, 0.4794]], "relaxed_in": "r²SCAN", "starting_structure": "a measured one from the Crystallography Open Database"}, "values": {"mean_charges_e": {"Ca": 1.58, "Al": 2.57, "O": -1.66}, "mean_basin_volumes_Å3": {"Ca": 11.1, "Al": 3.4, "O": 14.5}}, "ground_state": {"method": "r²SCAN", "program": "our DFT code", "energy_above_hull_meV_per_atom": 0, "magnetic_order": "none"}, "run_times": {"this_property": ["Our DFT code, r²SCAN single point with Bader charges (18 atoms, 200 k-points): 14 s on 4 vCPUs (AMD EPYC)."]}}